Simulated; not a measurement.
{"formula": "Ba3Bi2FeO9", "space_group": "P-3m1", "property": "magnetic moments under pressure", "method": {"name": "r²SCAN+U (U = 2.5 eV on Fe), from cells of slightly less and more volume with the shape and atoms relaxed, at 0 K", "program": "dft", "known_error": "In our tests of r²SCAN on three strongly magnetic metals, the net moment's fall with pressure was within 12% of the measured one in two of them, but three times too small in YFe₂, and in 29 crystals whose d ln m/d ln V was 1 or more, another meta-GGA found no magnetic order in half, and typically differed by a factor of two in the rest."}, "notes": ["The values leave out spin–orbit coupling.", "The remaining notes are on the crystal's structure and ground state.", "A non-collinear magnetic order, of which none was calculated, may be lower.", "r²SCAN+U can choose the wrong magnetic order, or give one to a crystal that really has none."], "caution": "The crystal's structure or ground state is in some doubt; see the notes after the results.", "values": {"log_moment_slope_with_log_volume": 0.07, "hydrostatic_bulk_modulus_GPa": 133}, "structure": {"cell": {"a": 5.947, "c": 7.312}, "sites": [["Ba", "1a", 0, 0, 0], ["Ba", "2d", "1/3", "2/3", 0.3386], ["Bi", "2d", "1/3", "2/3", 0.8208], ["Fe", "1b", 0, 0, 0.5], ["O", "3e", 0.5, 0, 0], ["O", "6i", 0.1606, 0.8394, 0.6595]], "relaxed_in": "r²SCAN+U (U = 2.5 eV on Fe)", "starting_structure": "a calculated one from the Alexandria database"}, "ground_state": {"method": "r²SCAN+U", "program": "dft", "energy_above_hull_meV_per_atom": 12, "magnetic_order": "antiferromagnetic"}, "notes_on_the_results": {"notes": ["With 2% less and more volume (steps of 0.02 in ln V), and the shape and atoms relaxed, in the same magnetic order, the pressure changes by +2.79 and −2.54 GPa, which is a bulk modulus of 133 GPa. Each 1% of volume changes a by 0.33% and c by 0.34%.", "The integral of the spin density's size, which is 0.32 μB per atom, changes by −0.13% when squeezed and by +0.13% when stretched, so d ln m/d ln V is 0.07.", "The remaining notes are on the crystal's structure and ground state.", "In its magnetic order, a distortion shifts atoms by up to 0.01 Å, which is averaged out in the structure that is given.", "The crystal comes out as a metal with its U, which suits insulators: a U favours moments, and an order of charges or orbitals that would open a gap can be missed."]}, "run_times": {"this_property": ["r²SCAN+U relaxation in a fixed cell, 7 runs (30 atoms, 210 k-points, spin-polarised): from 80 s (1 step) to 3.4 min (4 steps) on 16 vCPUs (AMD EPYC), summing to 19 min."]}}